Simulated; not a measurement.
{"formula": "Ag2GaAlO4", "space_group": "P-3m1", "property": "point defect", "of": {"defect": "Mg on Al's site"}, "method": {"name": "HSE06 supercell at one k-point, with the atoms held where r²SCAN left them after a search in PBEsol, and corrected for its size", "program": "VASP 6.6.1, with our DFT code for the band gap and the permittivities, and pydefect 0.10.1 for the correction", "known_error": "Only two deep acceptors' levels were checked, which were 0.06 and 0.13 eV deeper than measured; it binds localised holes less deeply than our study in r²SCAN, by up to 2 eV in the widest gaps."}, "notes": ["Charges from +1 to −1 were calculated, in a supercell of 96 atoms whose images lie 10.2 Å apart. There, at one mean-value k-point, away from Γ, VASP relaxed eight defect structures with PBEsol, and then, with r²SCAN, the best at each charge that the defect held. A relaxation stops, often at its first step in the second functional, once it is predicted to gain under 4 meV more in the first or 8 meV in the second, and that gain is counted. One that runs out of steps may have up to 50 meV left. The size correction (after Kumagai and Oba) uses a static permittivity of 8.2 to 11.4 by axis.", "Only the nearest neighbours are listed, so longer bonds may be left out.", "The remaining notes are on the crystal's structure and ground state.", "r²SCAN puts Cu's and Ag's filled d levels too high, so such a compound's gap is typically 0.8 to 1.5 eV too narrow, and can close."], "caution": "Some of these results are doubtful; see the notes after them.", "values": {"host_band_gap_eV": 2.42, "stable_charges": [0, -1], "further_charges_may_be_stable": true, "transition_levels": [{"charges": "0/-1", "above_valence_band_eV": null, "below_conduction_band_eV": null}]}, "structure": {"cell": {"a": 2.931, "c": 12.349}, "sites": [["Ag", "2d", "1/3", "2/3", 0.253], ["Ga", "1a", 0, 0, 0], ["Al", "1b", 0, 0, 0.5], ["O", "2d", "1/3", "2/3", 0.0827], ["O", "2d", "1/3", "2/3", 0.4238]], "relaxed_in": "r²SCAN", "starting_structure": "a calculated one from the Open Quantum Materials Database"}, "ground_state": {"method": "r²SCAN", "program": "our DFT code", "energy_above_hull_meV_per_atom": 8, "magnetic_order": "none"}, "notes_on_the_results": {"notes": ["VASP then ran HSE06 on three of the defect's structures and on the perfect cell, with the atoms held. Those are the states that were stable in r²SCAN or might become so, and the hybrid hasn't tested any other charge. The valence-band top is the perfect cell's highest level, moved by r²SCAN's step from its k-point to the true top, and the gap of 2.4 eV is HSE06's by our DFT code.", "A carrier is widely spread in the hybrid. In so small a cell its exchange with itself and the size correction then make its level too deep, so that isn't settled. In our tests such acceptors came out 0.15 to 0.35 eV deeper than measured.", "As the Fermi level rises through the gap, the defect's charge goes from 0 to −1. (0/−1) isn't settled, and came out 0.35 eV above the valence-band top and 2.07 eV below the conduction-band bottom. No positive state was found to be stable in the gap (but no starting structure put a second hole into the first one's distortion).", "Counting from the valence-band top, the study from r²SCAN's energies, in the same gap, has (0/−1) at 0.36 eV. That study's energy at a charge of 0 isn't plain r²SCAN's, whose self-interaction tends to spread a carrier. The trapped hole's energy is taken from its orbital, as calculated in the same structure without that carrier.", "At a charge of −1, it has 6 O at 2.06 Å, where Al had 6 O at 1.94 Å. At a charge of 0, with one unpaired electron, it has 6 O at 2.06 Å, where Al had 6 O at 1.94 Å.", "At a charge of 0 a carrier has a wide orbital, which in so small a cell gains up to 0.12 eV too much by exchange with itself, so it may be bound that much less. With self-interaction taken out, the study in r²SCAN traps a hole 0.36 eV from the valence-band top, at a charge of 0. Methods can differ by half an eV or more on such a carrier, even on one structure.", "HSE06 often makes so wide a gap too narrow, by a few tenths of an eV or, in the widest, by over 2 eV, so levels may lie further from one edge or both than is given, and one just inside the true gap may be missed."]}, "run_times": {"this_property": ["Our DFT code, r²SCAN single point (8 atoms, 128 k-points): 5 s on 4 vCPUs (AMD EPYC).", "Our DFT code, HSE06 single point with band energies (8 atoms, 225 k-points, bands at 3 k-points): 62 s on 16 vCPUs (AMD EPYC).", "Our DFT code, r²SCAN single point with band energies (8 atoms, 225 k-points, bands at 4 k-points): 7 s on 4 vCPUs (AMD EPYC).", "Our DFT code, r²SCAN DFPT Γ-point phonons, permittivity and Born charges with their ground state (8 atoms, 225 k-points, further k-points of its own for the field's response): 18 s on 16 vCPUs (AMD EPYC).", "pydefect, finite-size charge corrections, 12 runs: 2 to 3 s each on 4 vCPUs (AMD EPYC), summing to 30 s.", "Its runs, timed or not, include those on the perfect crystal, and the semilocal search for the defect's structures."]}}